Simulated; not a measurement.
{"series": "The ions of Zr(NMe2)2X2, in the gas", "what_changes": "the ligand X", "about": "These values are gathered from the members' own records, and the series may have further members that aren't given here. A pair of members is compared in the methods that have both. The methods disagree on it if two put it in opposite orders, each by more than any stated margin, and it's otherwise too close to tell if one is within that margin. Signs are counted likewise. A percentage is null where the mean size is within the margin. Agreement between methods doesn't show that they're right.", "quantities": [{"quantity": "the vertical ionisation energy, in eV", "methods_and_checks": ["Single points in PySCF, in a triple-zeta basis with diffuse functions (quadruple zeta for CCSD(T)), on ωB97X-D3(BJ) structures, with a shared spin–orbit shift and, unless the value is vertical, zero-point energy. A member may never have been made. The check that follows covers only the members that are marked as within it. On 24 measured vertical ionisation energies of transition metals' compounds (d⁰ and d¹⁰ halides and oxides, metallocenes and two carbonyls), ωB97M-V is off by a mean of 0.22 eV (2.3%), which passes the limit of 5% that was set beforehand, as do its trends."], "members": [{"member": "ZrF2(NMe2)2 (X = F)", "ωB97M-V": 8.39, "PBE0-D3(BJ)": 8.22, "r²SCAN-D4": 7.98, "B2GP-PLYP-D3(BJ)": 8.39}, {"member": "ZrCl2(NMe2)2 (X = Cl)", "ωB97M-V": 8.56, "PBE0-D3(BJ)": 8.38, "r²SCAN-D4": 8.15, "B2GP-PLYP-D3(BJ)": 8.56}, {"member": "Zr(NH2)2(NMe2)2 (X = NH2, amido)", "ωB97M-V": 7.81, "PBE0-D3(BJ)": 7.45, "r²SCAN-D4": 7.17, "B2GP-PLYP-D3(BJ)": 7.79}, {"member": "Zr(NMe2)2(OH)2 (X = OH, hydroxo)", "ωB97M-V": 7.75, "PBE0-D3(BJ)": 7.51, "r²SCAN-D4": 7.27, "B2GP-PLYP-D3(BJ)": 7.74}], "agreement": {"margin": 0.05, "all methods": {"on_each_member's_sign": {"agree": 4, "disagree": 0}, "on_each_pair's_order": {"agree": 5, "disagree": 1}}, "PBE0-D3(BJ) against ωB97M-V": {"on_each_member's_sign": {"agree": 4, "disagree": 0}, "on_each_pair's_order": {"agree": 5, "disagree": 1}, "mean_difference": -0.237, "mean_absolute_difference_as_percent_of_the_mean_size": 2.9, "mean_absolute_difference_in_changes_between_members_as_percent_of_their_mean_size": 20.9}, "r²SCAN-D4 against ωB97M-V": {"on_each_member's_sign": {"agree": 4, "disagree": 0}, "on_each_pair's_order": {"agree": 5, "disagree": 1}, "mean_difference": -0.485, "mean_absolute_difference_as_percent_of_the_mean_size": 6.0, "mean_absolute_difference_in_changes_between_members_as_percent_of_their_mean_size": 25.2}, "B2GP-PLYP-D3(BJ) against ωB97M-V": {"on_each_member's_sign": {"agree": 4, "disagree": 0}, "on_each_pair's_order": {"agree": 5, "disagree": 0, "too_close_to_tell": 1}, "mean_difference": -0.0075, "mean_absolute_difference_as_percent_of_the_mean_size": 0.1, "mean_absolute_difference_in_changes_between_members_as_percent_of_their_mean_size": 2.3}}}, {"quantity": "the adiabatic ionisation energy, in eV", "methods_and_checks": ["Single points in PySCF, in a triple-zeta basis with diffuse functions (quadruple zeta for CCSD(T)), on ωB97X-D3(BJ) structures, with a shared spin–orbit shift and, unless the value is vertical, zero-point energy. A member may never have been made. Each ion has the lowest form that any start reached. Other isomers weren't searched for, and may lie lower. The check that follows covers only the members that are marked as within it. On 23 measured adiabatic ionisation energies of transition metals' compounds (small oxides, carbonyls, Cp compounds and three monofluorides), ωB97M-V is off by a mean of 0.22 eV (2.9%), which passes the limit of 5% that was set beforehand, as do its trends."], "members": [{"member": "ZrF2(NMe2)2 (X = F)", "ωB97M-V": 7.65, "PBE0-D3(BJ)": 7.44, "r²SCAN-D4": 7.3, "B2GP-PLYP-D3(BJ)": 7.63}, {"member": "ZrCl2(NMe2)2 (X = Cl)", "ωB97M-V": 7.86, "PBE0-D3(BJ)": 7.63, "r²SCAN-D4": 7.51, "B2GP-PLYP-D3(BJ)": 7.82}, {"member": "Zr(NH2)2(NMe2)2 (X = NH2, amido)", "ωB97M-V": 6.97, "PBE0-D3(BJ)": 6.74, "r²SCAN-D4": 6.63, "B2GP-PLYP-D3(BJ)": 6.93}, {"member": "Zr(NMe2)2(OH)2 (X = OH, hydroxo)", "ωB97M-V": 7.05, "PBE0-D3(BJ)": 6.82, "r²SCAN-D4": 6.68, "B2GP-PLYP-D3(BJ)": 7.01}], "agreement": {"margin": 0.05, "all methods": {"on_each_member's_sign": {"agree": 4, "disagree": 0}, "on_each_pair's_order": {"agree": 5, "disagree": 0, "too_close_to_tell": 1}}, "PBE0-D3(BJ) against ωB97M-V": {"on_each_member's_sign": {"agree": 4, "disagree": 0}, "on_each_pair's_order": {"agree": 6, "disagree": 0}, "mean_difference": -0.225, "mean_absolute_difference_as_percent_of_the_mean_size": 3.0, "mean_absolute_difference_in_changes_between_members_as_percent_of_their_mean_size": 1.8}, "r²SCAN-D4 against ωB97M-V": {"on_each_member's_sign": {"agree": 4, "disagree": 0}, "on_each_pair's_order": {"agree": 5, "disagree": 0, "too_close_to_tell": 1}, "mean_difference": -0.353, "mean_absolute_difference_as_percent_of_the_mean_size": 4.8, "mean_absolute_difference_in_changes_between_members_as_percent_of_their_mean_size": 2.8}, "B2GP-PLYP-D3(BJ) against ωB97M-V": {"on_each_member's_sign": {"agree": 4, "disagree": 0}, "on_each_pair's_order": {"agree": 6, "disagree": 0}, "mean_difference": -0.035, "mean_absolute_difference_as_percent_of_the_mean_size": 0.5, "mean_absolute_difference_in_changes_between_members_as_percent_of_their_mean_size": 1.8}}}, {"quantity": "the adiabatic electron affinity, in eV", "methods_and_checks": ["Single points in PySCF, in a triple-zeta basis with diffuse functions (quadruple zeta for CCSD(T)), on ωB97X-D3(BJ) structures, with a shared spin–orbit shift and, unless the value is vertical, zero-point energy. A member may never have been made. Each ion has the lowest form that any start reached. Other isomers weren't searched for, and may lie lower. The check that follows covers only the members that are marked as within it. On 36 measured adiabatic electron affinities of transition metals' compounds (mostly oxides and carbonyls, with only two halides), ωB97M-V is off by a mean of 0.20 eV (9.8%), which passes the limit of 12% that was set beforehand, as do its trends."], "members": [{"member": "ZrF2(NMe2)2 (X = F)", "note": "In ωB97M-V the anion lies above the neutral and a free electron, so it's at best metastable.", "ωB97M-V": -0.02, "PBE0-D3(BJ)": -0.08, "r²SCAN-D4": 0.0, "B2GP-PLYP-D3(BJ)": -0.09}, {"member": "ZrCl2(NMe2)2 (X = Cl)", "ωB97M-V": 0.55, "PBE0-D3(BJ)": 0.54, "r²SCAN-D4": 0.54, "B2GP-PLYP-D3(BJ)": 0.39}, {"member": "Zr(NH2)2(NMe2)2 (X = NH2, amido)", "note": "In ωB97M-V the anion lies above the neutral and a free electron, so it's at best metastable. Zr(NH2)2(NMe2)2⁻ holds its electron so weakly that more diffuse functions might bind it markedly more.", "ωB97M-V": -0.51, "PBE0-D3(BJ)": -0.45, "r²SCAN-D4": -0.39, "B2GP-PLYP-D3(BJ)": -0.58}, {"member": "Zr(NMe2)2(OH)2 (X = OH, hydroxo)", "note": "In ωB97M-V the anion lies above the neutral and a free electron, so it's at best metastable.", "ωB97M-V": -0.49, "PBE0-D3(BJ)": -0.48, "r²SCAN-D4": -0.38, "B2GP-PLYP-D3(BJ)": -0.56}], "agreement": {"margin": 0.05, "all methods": {"on_each_member's_sign": {"agree": 3, "disagree": 0, "too_close_to_tell": 1}, "on_each_pair's_order": {"agree": 5, "disagree": 0, "too_close_to_tell": 1}}, "PBE0-D3(BJ) against ωB97M-V": {"on_each_member's_sign": {"agree": 3, "disagree": 0, "too_close_to_tell": 1}, "on_each_pair's_order": {"agree": 5, "disagree": 0, "too_close_to_tell": 1}, "mean_difference": 0.0, "mean_absolute_difference_as_percent_of_the_mean_size": 8.9, "mean_absolute_difference_in_changes_between_members_as_percent_of_their_mean_size": 10.4}, "r²SCAN-D4 against ωB97M-V": {"on_each_member's_sign": {"agree": 3, "disagree": 0, "too_close_to_tell": 1}, "on_each_pair's_order": {"agree": 5, "disagree": 0, "too_close_to_tell": 1}, "mean_difference": 0.06, "mean_absolute_difference_as_percent_of_the_mean_size": 16.6, "mean_absolute_difference_in_changes_between_members_as_percent_of_their_mean_size": 13.2}, "B2GP-PLYP-D3(BJ) against ωB97M-V": {"on_each_member's_sign": {"agree": 3, "disagree": 0, "too_close_to_tell": 1}, "on_each_pair's_order": {"agree": 5, "disagree": 0, "too_close_to_tell": 1}, "mean_difference": -0.0925, "mean_absolute_difference_as_percent_of_the_mean_size": 23.6, "mean_absolute_difference_in_changes_between_members_as_percent_of_their_mean_size": 7.4}}}, {"quantity": "the peak of the total cross section for ionisation by electrons, in Å²", "methods_and_checks": ["The binary-encounter-Bethe (BEB) model, on PySCF's Hartree–Fock orbitals with its threshold moved to DFT's ionisation energy, or on G₀W₀'s levels from ωB97X-D3(BJ). Both have core potentials beyond Ne. On 1 measured peak cross section of a transition metal's compound, BEB on Hartree–Fock's levels is off by 0.30 Å² (2.0%), but that is too few to judge."], "members": [{"member": "ZrF2(NMe2)2 (X = F)", "BEB on Hartree–Fock's levels": 20.1, "BEB on G₀W₀'s levels": 23.3}, {"member": "ZrCl2(NMe2)2 (X = Cl)", "BEB on Hartree–Fock's levels": 24.9, "BEB on G₀W₀'s levels": 28.5}, {"member": "Zr(NH2)2(NMe2)2 (X = NH2, amido)", "BEB on Hartree–Fock's levels": 25.1, "BEB on G₀W₀'s levels": 29.1}, {"member": "Zr(NMe2)2(OH)2 (X = OH, hydroxo)", "BEB on Hartree–Fock's levels": 23.2, "BEB on G₀W₀'s levels": 26.9}], "agreement": {"BEB on G₀W₀'s levels against BEB on Hartree–Fock's levels": {"on_each_member's_sign": {"agree": 4, "disagree": 0}, "on_each_pair's_order": {"agree": 6, "disagree": 0}, "mean_difference": 3.62, "mean_absolute_difference_as_percent_of_the_mean_size": 15.5, "mean_absolute_difference_in_changes_between_members_as_percent_of_their_mean_size": 15.0}}}, {"quantity": "the mean static electronic polarisability, in Å³", "methods_and_checks": ["ωB97M-V without its VV10 term, in PySCF, with all electrons in x2c-TZVPPall and diffuse functions. The polarisability is the electronic part alone, from the dipole in small static fields. The check that follows covers only the members that are marked as within it. On 16 measured polarisabilities (of hydrides, halides, three metallocenes and OsO4), ωB97M-V is off by a mean of 0.31 Å³ (3.6%), which passes the limit of 6% that was set beforehand, as do its trends."], "members": [{"member": "ZrF2(NMe2)2 (X = F)", "ωB97M-V": 16.3}, {"member": "ZrCl2(NMe2)2 (X = Cl)", "ωB97M-V": 21.0}, {"member": "Zr(NH2)2(NMe2)2 (X = NH2, amido)", "ωB97M-V": 20.1}, {"member": "Zr(NMe2)2(OH)2 (X = OH, hydroxo)", "ωB97M-V": 18.1}]}]}